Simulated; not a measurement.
{"formula": "Pb2ZrTiO6", "space_group": "P4mm", "property": "spontaneous polarisation and its reversal", "method": {"name": "r²SCAN, by the Berry phase along a path from a relaxed non-polar structure, at 0 K", "program": "The DFT code, with our own scripts for that structure, the path, the branch and the barrier", "known_error": "In our tests on 22 ferroelectric phases, the polarisation at 0 K was typically 28% from the one measured at finite temperature and usually too high, by half or more in all five with barriers under 5 meV per atom. At worst it was 6.6 times the measured one in SrBi₂Ta₂O₉ and 3.5 times in Sn₂P₂S₆, or 1.9 and 2.3 times other published values, which we took up only after seeing those misses. No measurement tests the barrier or the field."}, "notes": ["The polarisation is the change from the reference, a non-polar structure halfway to the reversed crystal, on the one branch that the Berry phase follows over 7 points of a path from there to the crystal, which are interpolated and not relaxed. It is the charge that this route carries, and one that moves other atoms, or turns whole molecules, can give another size or the opposite sign.", "The reference was relaxed with its symmetry held, and is given with its own axes, origin and order of sites.", "The shifts of the crystal's sites run from the reference to the crystal, and are measured from the mean of the O atoms.", "The reference is the top of the path. Another route could be easier.", "The ideal field comes from the path's steepest slope of the energy against the polarisation, with the whole crystal turning over at once. Real crystals switch at far lower fields, by moving the walls between domains, if they don't break down first.", "Where a cation has a lone pair, as Pb, Bi and Sn can, r²SCAN can greatly overstate the polar distortion, as it did in PbTiO₃ and Sn₂P₂S₆.", "The values leave out spin–orbit coupling.", "The remaining notes are on the crystal's structure and ground state.", "The gap in r²SCAN is typically 20 to 30% too narrow, by our tests.", "With spin–orbit coupling a gap in r²SCAN is usually too narrow, so it needn't be nearer the real one than the gap without."], "caution": "Some of these results are doubtful; see the notes after them.", "structure": {"cell": {"a": 5.646, "c": 4.325}, "sites": [["Pb", "2c", 0.5, 0, 0], ["Zr", "1a", 0, 0, 0.4383], ["Ti", "1b", 0.5, 0.5, 0.4484], ["O", "1a", 0, 0, 0.8945], ["O", "1b", 0.5, 0.5, 0.8512], ["O", "4d", 0.2583, 0.2583, 0.3533]], "relaxed_in": "r²SCAN", "starting_structure": "a calculated one from the Materials Project"}, "values": {"spontaneous_polarisation_μC_per_cm2": 91.8, "switching_barrier_upper_bound_meV_per_atom": 49.5, "polar_well_depth_upper_bound_meV_per_atom": 49.5, "ideal_switching_field_upper_bound_MV_per_cm": 9.7, "its_components_along_the_axes_μC_per_cm2": {"c": 91.8}, "quanta_between_branches_μC_per_cm2": {"c": 50.3}, "shifts_along_the_polarisation_Å": {"Pb": 0.61, "Zr": 0.34, "Ti": 0.38, "O1": 0.15, "O2": -0.04, "O3": -0.03}, "reference_band_gap_eV": 2.67, "reference_energy_above_the_crystal_meV_per_atom": 49.5, "reference_structure": {"space_group": "P4/mmm", "cell": {"a": 5.705, "c": 4.076}, "sites": [["Pb", "2e", 0, 0.5, 0.5], ["Zr", "1a", 0, 0, 0], ["Ti", "1c", 0.5, 0.5, 0], ["O", "1b", 0, 0, 0.5], ["O", "1d", 0.5, 0.5, 0.5], ["O", "4j", 0.2584, 0.2584, 0]]}}, "measured": ["Measured on PbZr0.5Ti0.5O3 (alloy): spontaneous polarisation 35.7 μC/cm² (film, on platinum, annealed at 700 C).", "Measured on PbZr0.5Ti0.5O3 (alloy): spontaneous polarisation 35.7 μC/cm² (MOD film on platinum, annealed at 700 C)."], "ground_state": {"method": "r²SCAN", "program": "dft", "energy_above_hull_meV_per_atom": 21, "magnetic_order": "none"}, "notes_on_the_results": {"notes": ["The path has a gap at every point that was calculated.", "The search went on to far references, which take a large shear, or a shift of over 1.2 Å for some atom or 0.56 Å as a root mean square, but any that DFT was given couldn't be relaxed, or changed too far as it relaxed.", "The remaining notes are on the crystal's structure and ground state.", "The crystal's relaxation began in space group P1 with 10 atoms in the primitive cell, and ended within 0.03 Å of the higher symmetry of space group P4mm."]}, "run_times": {"this_property": ["r²SCAN relaxation, 2 runs (10 atoms): 9 s (72 k-points, 6 steps) and 51 s (64 k-points, 30 steps) on 4 vCPUs (AMD EPYC).", "r²SCAN relaxation, 2 runs (10 atoms): 19 s (196 k-points, 9 steps) and 36 s (432 k-points, 6 steps) on 16 vCPUs.", "r²SCAN single point (10 atoms, 300 k-points): 9 s on 4 vCPUs (AMD EPYC).", "r²SCAN single point with band energies, 2 runs (10 atoms, 72 k-points): 7 s (bands at 26 k-points) and 10 s (bands at 67 k-points) on 4 vCPUs (AMD EPYC).", "r²SCAN single point with Berry-phase polarisation, 7 runs (10 atoms, 150 k-points): 14 to 21 s each on 4 vCPUs (AMD EPYC), summing to 2.2 min.", "Together these used 29 vCPU-minutes."]}}